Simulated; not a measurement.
{"formula": "TiRh5Ga2", "space_group": "I4/mmm", "property": "relaxed structure and formation energy", "method": {"name": "r²SCAN", "program": "dft", "known_error": "On alloys and other crystals with few anions or none in our tests, it missed measured formation enthalpies by 0.05 eV per atom and volumes by 1.5% on average. Its competing phases and elements may have used any of our builds. Put on one zero, their energies agreed within 0.13 meV per atom in nine of ten, but about one magnetic run in fifty ended in another state."}, "notes": ["A learned potential took the relaxation's first steps, and DFT finished it. No distortion of lower symmetry was looked for, except any that an order of spins or orbitals brings, so the crystal may be unstable against one.", "The hull is built from a list of measured and predicted phases of these elements, in the same method. Most of those were relaxed by a learned potential and then loosely by DFT, which in a few left the potential's cell as it was.", "In our tests the cohesive energies of 22 transition metals missed by 0.4 eV per atom on average, and a compound carries its elements' errors in proportion.", "The states at the Fermi level are averaged over about 0.1 eV.", "A label such as Rh1 counts that element's sites, in the structure's order.", "The formation energy is relative to ω-Ti (lower in r²SCAN than its usual form), fcc Rh and α-Ga.", "Our list of phases has no other structure of this formula, so none was compared."], "values": {"formation_energy_eV_per_atom": -0.669, "energy_above_hull_meV_per_atom": 31, "cohesive_energy_eV_per_atom": 5.36, "band_gap_eV": 0.0, "states_at_fermi_level_per_eV_per_atom": 0.65, "unenhanced_sommerfeld_coefficient_mJ_per_K2_per_mol_of_atoms": 1.54, "density_g_per_cm3": 10.57, "volume_Å3_per_atom": 13.79, "magnetic_order": "none", "dimensions_of_bonding": 3, "is_polar": false, "nearest_neighbours_Å": {"Rh–Ga": 2.56, "Rh–Rh": 2.71, "Ti–Rh": 2.71}, "neighbours": {"Ti": "12 Rh (8 at 2.71 and 4 at 2.84 Å) [cuboctahedron]", "Rh1": "8 Rh at 2.71 Å and 4 Ti at 2.84 Å [cuboctahedron]", "Rh2": "4 Ga (2 at 2.56 and 2 at 2.57 Å), 2 Ti at 2.71 Å and 6 Rh (2 at 2.71 and 4 at 2.84 Å)", "Ga": "8 Rh (4 at 2.56 and 4 at 2.57 Å) and 4 Ga at 2.84 Å [distorted cuboctahedron]"}, "shortest_distances_of_other_pairs_Å": {"Ti–Ga": 3.43}, "lowest_mixture_of_other_formulas": [{"formula": "RhGa", "space_group": "Pm-3m", "share_of_atoms": 0.5, "formation_energy_eV_per_atom": -0.727, "structure_is_from": "the Materials Project"}, {"formula": "TiRh3", "space_group": "Pm-3m", "share_of_atoms": 0.5, "formation_energy_eV_per_atom": -0.671, "structure_is_from": "the Materials Project"}], "energy_above_that_mixture_meV_per_atom": 31}, "structure": {"cell": {"a": 4.014, "c": 13.695}, "sites": [["Ti", "2a", 0, 0, 0], ["Rh", "2b", 0, 0, 0.5], ["Rh", "8g", 0, 0.5, 0.1333], ["Ga", "4e", 0, 0, 0.2501]], "relaxed_in": "r²SCAN", "before_relaxation": {"source": "a calculated one from the Alexandria database", "space_group": "I4/mmm", "cell": {"a": 4.058, "c": 13.789}, "sites": [["Ti", "2a", 0, 0, 0], ["Rh", "2b", 0, 0, 0.5], ["Rh", "8g", 0, 0.5, 0.1329], ["Ga", "4e", 0, 0, 0.25]]}}, "notes_on_the_results": {"notes": ["Weak moments appear on a coarse mesh of k-points, but not on the finest."]}, "run_times": {"relaxation_and_ground_state": ["The learned potential PET-MAD, first guess at the structure, which DFT may not use (8 atoms): 17 s on 4 vCPUs (AMD EPYC).", "r²SCAN single point, 8 runs: from 5 s (8 atoms, 288 k-points, light settings) to 36 s (8 atoms, 800 k-points, spin-polarised) on 4 vCPUs (AMD EPYC), summing to 2.1 min.", "r²SCAN single point, 2 runs (16 atoms, 144 k-points, spin-polarised, light settings): 14 s each on 16 vCPUs (AMD EPYC).", "r²SCAN relaxation, 2 runs (8 atoms, 400 k-points, spin-polarised, 4 steps): 11 to 12 s each on 16 vCPUs (AMD EPYC).", "r²SCAN single point with band energies (8 atoms, 400 k-points, bands at 184 k-points): 21 s on 4 vCPUs (AMD EPYC).", "Together these used 25 vCPU-minutes."]}}